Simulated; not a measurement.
{"formula": "BiAsN", "space_group": "Cm", "property": "Bader charges", "method": {"name": "r²SCAN+rVV10, with Bader's analysis of the density", "program": "our DFT code", "known_error": "In our tests on over 100 crystals, our DFT code's and VASP's mean charges of an element differed by 0.01 e in the median, and by about 0.3 e at most, in perchlorates, where our DFT code's match a calculation with all the electrons."}, "notes": ["A Bader charge is not an oxidation state: in a salt it's usually smaller, and in an alloy it also counts how the atoms share the space.", "Our own script averages the atoms' charges, and gives any maximum of the density on a bond between two like atoms of a non-metal or metalloid to those atoms.", "The values leave out spin–orbit coupling.", "The remaining notes are on the crystal's structure and ground state.", "The ground state's two gaps alone don't show whether spin–orbit coupling has inverted the bands.", "Without spin–orbit coupling, the gap in r²SCAN+rVV10 of a compound of Pb, Bi or Po can be far wider than the real one, as it is in PbTe and Bi₂Te₃."], "caution": "The crystal's structure or ground state is in some doubt; see the notes after the results.", "structure": {"cell": {"a": 6.876, "b": 3.976, "c": 13.144, "beta": 103.86}, "sites": [["Bi", "2a", 0, 0, 0], ["Bi", "2a", 0.1296, 0, 0.5558], ["As", "2a", 0.2786, 0, 0.8801], ["As", "2a", 0.5181, 0, 0.676], ["N", "2a", 0.4049, 0, 0.3014], ["N", "2a", 0.5116, 0, 0.2515]], "relaxed_in": "r²SCAN+rVV10", "starting_structure": "a calculated one from the Alexandria database"}, "values": {"mean_charges_e": {"Bi": 0.36, "As": -0.34, "N": -0.02}, "mean_basin_volumes_Å3": {"Bi": 38.0, "As": 27.9, "N": 20.2}}, "ground_state": {"method": "r²SCAN+rVV10", "program": "our DFT code", "energy_above_hull_meV_per_atom": 101, "magnetic_order": "none"}, "notes_on_the_results": {"notes": ["The remaining notes are on the crystal's structure and ground state.", "The crystal's relaxation moved far from the starting structure."]}, "run_times": {"this_property": ["Our DFT code, r²SCAN+rVV10 single point with Bader charges (6 atoms, 240 k-points): 39 s on 4 vCPUs (AMD EPYC)."]}}